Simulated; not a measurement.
{"formula": "CdSe", "space_group": "P6_3mc", "property": "vacancy", "of": {"defect": "Cd vacancy", "charge": 0}, "method": {"name": "r²SCAN+rVV10 supercell, relaxed in a fixed cell", "program": "dft", "known_error": "In 25 pure metals the vacancy's energy was 0.3 eV from the measured one on average and up to 1.1 eV off, and five vacancies other than O's in compounds with a gap were 0.2 to 1.1 eV too low; no alloy or metallic compound was checked, and of magnetic compounds only two oxides, whose O vacancies were 0.3 and 0.9 eV too high."}, "notes": ["It is in a supercell of 72 atoms that repeats every 12.9 Å.", "In the compound the chemical potential of Cd is at most its element's, and wherever it is lower, the vacancy costs less by as much.", "A hybrid might put the form with bonded anions lowest, since a functional without exact exchange favours holes that are spread out. HSE with 34.5% exact exchange and spin–orbit coupling puts the Te–Te pair of CdTe's Cd vacancy 0.52 eV under the tetrahedral form (Kavanagh et al., arXiv:2103.00984).", "This functional tends to spread holes that may really be localised, with a distortion and a deep level, and no starting structure was made to localise a single one.", "Only the neutral defect was calculated, though in a crystal with a gap a charged one may cost less."], "caution": "The crystal's structure or ground state is in some doubt; see the notes after the results.", "values": {"formation_energy_with_its_atom_put_in_its_element_eV": 3.78, "the_same_with_no_atom_moved_eV": 4.13, "element_as": "hcp Cd (space group P6_3/mmc)", "change_of_net_moment_muB": 0.0}, "structure": {"cell": {"a": 4.317, "c": 7.042}, "sites": [["Cd", "2b", "1/3", "2/3", 0], ["Se", "2b", "1/3", "2/3", 0.3757]], "relaxed_in": "r²SCAN+rVV10", "starting_structure": "a measured one from the Crystallography Open Database"}, "ground_state": {"method": "r²SCAN+rVV10", "program": "dft", "energy_above_hull_meV_per_atom": 0, "magnetic_order": "none"}, "notes_on_the_results": {"notes": ["Relaxing moves the nearest atoms: 4 Se by 0.26 Å inwards on average.", "The crystal's gap in r²SCAN+rVV10 is 1.09 eV, and the vacancy leaves 2.0 holes in the valence band or near it. Electrons or holes crowd the band of so small a cell, and an estimate of that, 0.03 eV, has been taken off the energy.", "A learned potential (PET-OMat) gave DFT its first guess, and found no other low minimum by pushing the atoms around this vacancy. From the undistorted crystal, DFT reached the same energy. Two further starting structures for DFT had a new bond between two of the vacancy's anions. Those gave no clearly lower form. Also relaxed: the same site from a starting structure with bonded anions, 0.07 eV higher (its largest move is Se's 1.35 Å and its shortest new contact is Se–Se at 2.43 Å).", "The remaining notes are on the crystal's structure and ground state.", "At its size, the gap in r²SCAN+rVV10 is typically 20 to 40% too narrow, by our tests, and can be under half the real one."]}, "run_times": {"this_property": ["The learned potential PET-OMat, relaxations of a supercell with a vacancy (71 atoms, 1 defect position): 47 s on 16 vCPUs (AMD EPYC).", "r²SCAN+rVV10 relaxation in a fixed cell, 5 runs (2×2×2 k-mesh): from 77 s (71 atoms, 4 steps) to 2.3 min (71 atoms, 7 steps) on 16 vCPUs (AMD EPYC), summing to 8.6 min.", "r²SCAN+rVV10 single point, 11 runs (71 atoms): from 43 s (2×2×2 k-mesh) to 2.4 min (2×2×2 k-mesh, spin-polarised) on 16 vCPUs (AMD EPYC), summing to 18 min.", "r²SCAN+rVV10 single point, 2 runs (4 atoms): 8 s (144 k-points) and 9 s (324 k-points) on 4 vCPUs (AMD EPYC).", "Together these used 7.4 vCPU-hours.", "Its runs, timed or not, include those on the perfect crystal, but not any shared ones behind its element's energy."]}}